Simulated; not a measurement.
{"formula": "VBr4F6", "space_group": "P2_1/c", "property": "electric field gradients and quadrupole couplings", "method": {"name": "r²SCAN+rVV10", "program": "dft", "known_error": "In our tests on 74 crystals, none a known magnet or with a U, 83 quadrupole couplings lay typically 10% from the measured ones, but small ones can be far off, and in four salts with nearly degenerate d orbitals Fe's Mössbauer splittings were mostly 1.6 to 3 times too large."}, "notes": ["The gradients are for atoms at rest. Vzz is the tensor's principal value of largest size. A coupling is the size of eQVzz/h, for the isotope's tabulated quadrupole moment Q (Stone, IAEA, INDC(NDS)-0833, 2021). A site's number counts its element's sites in the structure's order.", "The gradients are those of the magnetic state, whose order, uneven filling of the orbitals or slight distortion can give a site a gradient or an asymmetry that the structure's symmetry forbids. Where it makes a site's atoms differ, the largest is given. An NQR line leaves out the hyperfine field of that order, which would split it.", "The remaining notes are on the crystal's structure and ground state.", "r²SCAN+rVV10 can choose the wrong magnetic order, or give one to a crystal that really has none."], "caution": "The crystal's structure or ground state is in some doubt; see the notes after the results.", "values": {"sites": {"V": {"Vzz_1e21_V_per_m2": -3.2, "asymmetry": 0.41, "isotope": "51V", "quadrupole_coupling_size_MHz": 4.02, "highest_NQR_line_MHz": 0.847}, "Br1": {"Vzz_1e21_V_per_m2": 91.9, "asymmetry": 0.45, "Vzz_axis": "towards a neighbouring Br", "isotope": "79Br", "quadrupole_coupling_size_MHz": 686, "highest_NQR_line_MHz": 354}, "Br2": {"Vzz_1e21_V_per_m2": 98.0, "asymmetry": 0.43, "Vzz_axis": "towards a neighbouring Br", "isotope": "79Br", "quadrupole_coupling_size_MHz": 732, "highest_NQR_line_MHz": 377}, "F1": {"Vzz_1e21_V_per_m2": 6.57, "asymmetry": 0.21}, "F2": {"Vzz_1e21_V_per_m2": 7.36, "asymmetry": 0.19}, "F3": {"Vzz_1e21_V_per_m2": 5.21, "asymmetry": 0.15}}}, "structure": {"cell": {"a": 5.328, "b": 10.583, "c": 7.355, "beta": 87.79}, "sites": [["V", "2a", 0, 0, 0], ["Br", "4e", 0.2331, 0.1309, 0.4546], ["Br", "4e", 0.4458, 0.6511, 0.8563], ["F", "4e", 0.1233, 0.5745, 0.2966], ["F", "4e", 0.0895, 0.635, 0.6318], ["F", "4e", 0.2926, 0.0713, 0.0356]], "relaxed_in": "r²SCAN+rVV10", "starting_structure": "a guess, made by putting other elements into another crystal's structure, and relaxing or resizing it with learned potentials"}, "ground_state": {"method": "r²SCAN+rVV10", "program": "dft", "energy_above_hull_meV_per_atom": 0, "magnetic_order": "ferromagnetic", "kind_of_order_is_decided_in_this_method": false}, "notes_on_the_results": {"notes": ["By Löwdin's projections, Br1's p orbital along the axis of Vzz holds 1.08 electrons, and the two across it 1.86 each on average; Br2's p orbital along the axis of Vzz holds 1.04 electrons, and the two across it 1.86 each on average. These counts move charge from anions to cations, so they compare only between sites with like neighbours, and to about 0.03 electron. In our tests such counts followed large changes of a gradient, but not always those of about 10%.", "The remaining notes are on the crystal's structure and ground state.", "The crystal's relaxation moved far from the starting structure.", "The magnetic order is undecided, since the lowest states are too close to rank with confidence.", "The gap depends on the order: in r²SCAN+rVV10 and on the same k-points, another state, with opposed spins and no net moment, has a gap that is 0.12 eV wider.", "In r²SCAN+rVV10, a gap as narrow as this crystal's is often half the real one, or less."]}, "run_times": {"this_property": ["r²SCAN+rVV10 single point with electric field gradients (22 atoms, 108 k-points, spin-polarised): 38 s on 16 vCPUs (Intel Xeon).", "r²SCAN+rVV10 single point (22 atoms, 108 k-points, spin-polarised): 23 s on 16 vCPUs (AMD EPYC).", "Together these used 16 vCPU-minutes."]}}